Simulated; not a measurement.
{"formula": "KAu2SbS4", "space_group": "I222", "property": "Bader charges", "method": {"name": "r²SCAN+rVV10, with Bader's analysis of the density", "program": "our DFT code", "known_error": "In our tests on over 100 crystals, our DFT code's and VASP's mean charges of an element differed by 0.01 e in the median, and by about 0.3 e at most, in perchlorates, where our DFT code's match a calculation with all the electrons."}, "notes": ["A Bader charge is not an oxidation state: in a salt it's usually smaller, and in an alloy it also counts how the atoms share the space.", "Our own script averages the atoms' charges, and gives any maximum of the density on a bond between two like atoms of a non-metal or metalloid to those atoms.", "The values leave out spin–orbit coupling.", "The remaining notes are on the crystal's structure and ground state.", "Without spin–orbit coupling, a narrow gap in r²SCAN+rVV10 of a compound of Sb, Te, Hg or Tl can be too wide as well as too narrow."], "values": {"mean_charges_e": {"K": 0.86, "Au": 0.12, "Sb": 1.59, "S": -0.67}, "mean_basin_volumes_Å3": {"K": 22.4, "Au": 27.4, "Sb": 18.7, "S": 29.1}}, "structure": {"cell": {"a": 6.398, "b": 8.044, "c": 8.287}, "sites": [["K", "2a", 0, 0, 0], ["Au", "4j", 0, 0.5, 0.1799], ["Sb", "2c", 0, 0, 0.5], ["S", "8k", 0.2091, 0.1712, 0.3297]], "relaxed_in": "r²SCAN+rVV10", "starting_structure": "a calculated one from the Alexandria database"}, "ground_state": {"method": "r²SCAN+rVV10", "program": "our DFT code", "energy_above_hull_meV_per_atom": 68, "magnetic_order": "none"}, "run_times": {"this_property": ["Our DFT code, r²SCAN+rVV10 single point with Bader charges (8 atoms, 192 k-points): 26 s on 4 vCPUs (Intel Xeon)."]}}